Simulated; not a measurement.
{"material": "amorphous Sc₀.₉Mg₀.₁O₁.₂₄N₀.₁₄ on GaP", "family": "amorphous insulators on silicon, germanium and other cubic channels", "design": {"channel": "GaP", "host": "Sc", "guest": "Mg", "share": 0.1, "nitrogen": 0.1}, "what": "one periodic stack of partly crystallised Sc₀.₉Mg₀.₁O₁.₂₄N₀.₁₄ and GaP(001), with two interfaces", "formula": "Ga48Mg5Sc48N8O77P40", "method": "A stack is periodic, with two abrupt interfaces on GaP(001), and has no native oxide, interlayer, hydrogen or fixed charge. Both of the channel's faces end in Ga. The insulator has just enough extra anions to take the electrons of the faces' cut bonds. The insulator was melted and quenched between the faces by the learned potential PET-MAD, with every mass set to 25 u, under restraints that keep the channel whole, its back bonds free of anions, the anions apart and the film unpolarised. Then r²SCAN relaxed it for up to about eight steps at one k-point, with the channel's inner planes held, and lined up the two sides by the potentials at their atoms. The insulator's edges are medians over 6 cells of the glass alone, which PET-MAD quenched and r²SCAN relaxed. They are from PBE0 with 1/ε∞ of exact exchange, in one snapshot of PET-MAD's zero-point and 300 K vibrations. The channel's edges are HSE06's at r²SCAN's lattice, with the valence edge raised as spin–orbit coupling raises r²SCAN's. The code is our DFT code, but for the channel's lattice and spin–orbit shift and the glass's ε∞, which are VASP's.", "check_against_measurements": {"summary": "This method failed its check, against internal photoemission from one group on 12 channels and photoemission from seven groups on silicon. Between channels, a change in the insulator's conduction edge over the channel's valence edge was 0.68 eV off (root mean square), where 0.5 was allowed and predicting no change gives 0.70. A change of insulator was 0.69 eV off for electrons, against 0.64, and 0.87 for holes, against 0.92. Without silica, both were about twice as far off as predicting no change. Against internal photoemission, the conduction edges of insulators other than silica lay 0.5 eV too low on silicon, on average, and 0.5 eV too high on germanium. Barriers for holes were 0.7 eV too high on average, and Al₂O₃'s and HfO₂'s on silicon 0.9 to 2.3 eV too high. Nine of the alloy channels weren't compared, SiGe among them. The channel's gap, which the barrier for electrons subtracts, is unchecked, as are the density, the permittivity and the bonds.", "properties": {}}, "caveats": ["The potential feels no long-range field, and it sets where the ions near the interface end up, and so the interface's dipole. Melting eight pairs again in r²SCAN moved their mean barriers by up to 0.7 eV, and the standard errors leave that out.", "A stack has a gap if r²SCAN gives it over 0.3 eV at its one k-point. The others are averaged in, and the mean is unsound if they are the majority.", "By our own rule, a cell is partly crystallised if its cations' strongest Bragg peak is over half a perfect crystal's. Glassy ones have 0.15 to 0.4 of it, and some lie between.", "The hybrid's gaps of these glasses can miss those of real films by about 2 eV either way. Silica's is 9.9 eV against a measured 8.9 (Afanas'ev and Stesmans, 2000)."], "this_stack": {"electron_barrier_ev": 0.876, "hole_barrier_ev": 1.695, "r2scan_gap_at_one_k_point_ev": 2.204}, "mean_of_all_stacks": {"electron_barrier_ev": 1.197, "hole_barrier_ev": 1.375, "percent_with_a_gap": 100.0}, "partly_crystallised": true, "strongest_bragg_peak_of_the_cations": 0.501, "mean_atom_of_the_channel_faces": {"bonds_to_insulator_anions": 1.938, "bonds_to_insulator_cations": 0.188, "bonds_along_the_face": 0.0, "share_with_under_four_bonds": 0.062}, "largest_force_left_ev_angstrom": 0.035, "quench_ps": 13.8, "structure_from_learned_potential": {"lattice_angstrom": [[10.9, 0.0, 0.0], [0.0, 10.9, 0.0], [0.0, 0.0, 31.456]], "sites_fractional": [["Ga", 0.0116, 0.0298, 0.429], ["Ga", 0.2548, 0.2242, 0.4319], ["Ga", 0.99, 0.4748, 0.4252], ["Ga", 0.2706, 0.7683, 0.4418], ["Ga", 0.4862, 0.9725, 0.4404], ["Ga", 0.775, 0.2945, 0.432], ["Ga", 0.5317, 0.5212, 0.4432], ["Ga", 0.7511, 0.7344, 0.4374], ["P", 0.1464, 0.3747, 0.3903], ["P", 0.3898, 0.1154, 0.39], ["P", 0.1281, 0.8775, 0.3943], ["P", 0.3855, 0.6304, 0.3968], ["P", 0.6274, 0.3909, 0.3907], ["P", 0.8754, 0.1411, 0.3875], ["P", 0.635, 0.8757, 0.3953], ["P", 0.8828, 0.6282, 0.3904], ["Ga", 0.0079, 0.2558, 0.3454], ["Ga", 0.2513, 0.9992, 0.3474], ["Ga", 0.0059, 0.7571, 0.3475], ["Ga", 0.2638, 0.5098, 0.3485], ["Ga", 0.505, 0.2545, 0.3477], ["Ga", 0.7524, 0.003, 0.348], ["Ga", 0.5052, 0.7514, 0.3497], ["Ga", 0.7526, 0.5054, 0.3458], ["P", 0.125, 0.125, 0.3032], ["P", 0.375, 0.375, 0.3032], ["P", 0.125, 0.625, 0.3032], ["P", 0.375, 0.875, 0.3032], ["P", 0.625, 0.125, 0.3032], ["P", 0.875, 0.375, 0.3032], ["P", 0.625, 0.625, 0.3032], ["P", 0.875, 0.875, 0.3032], ["Ga", 0.0, 0.0, 0.2599], ["Ga", 0.25, 0.25, 0.2599], ["Ga", 0.0, 0.5, 0.2599], ["Ga", 0.25, 0.75, 0.2599], ["Ga", 0.5, 0.0, 0.2599], ["Ga", 0.75, 0.25, 0.2599], ["Ga", 0.5, 0.5, 0.2599], ["Ga", 0.75, 0.75, 0.2599], ["P", 0.125, 0.375, 0.2166], ["P", 0.375, 0.125, 0.2166], ["P", 0.125, 0.875, 0.2166], ["P", 0.375, 0.625, 0.2166], ["P", 0.625, 0.375, 0.2166], ["P", 0.875, 0.125, 0.2166], ["P", 0.625, 0.875, 0.2166], ["P", 0.875, 0.625, 0.2166], ["Ga", 0.0, 0.25, 0.1733], ["Ga", 0.25, 0.0, 0.1733], ["Ga", 0.0, 0.75, 0.1733], ["Ga", 0.25, 0.5, 0.1733], ["Ga", 0.5, 0.25, 0.1733], ["Ga", 0.75, 0.0, 0.1733], ["Ga", 0.5, 0.75, 0.1733], ["Ga", 0.75, 0.5, 0.1733], ["P", 0.125, 0.125, 0.1299], ["P", 0.375, 0.375, 0.1299], ["P", 0.125, 0.625, 0.1299], ["P", 0.375, 0.875, 0.1299], ["P", 0.625, 0.125, 0.1299], ["P", 0.875, 0.375, 0.1299], ["P", 0.625, 0.625, 0.1299], ["P", 0.875, 0.875, 0.1299], ["Ga", 0.9982, 0.9986, 0.0842], ["Ga", 0.2482, 0.2518, 0.0854], ["Ga", 0.0068, 0.4963, 0.0864], ["Ga", 0.2541, 0.7516, 0.0836], ["Ga", 0.4977, 0.999, 0.0851], ["Ga", 0.75, 0.2498, 0.0869], ["Ga", 0.5042, 0.4976, 0.0866], ["Ga", 0.7586, 0.7476, 0.0856], ["P", 0.1306, 0.3788, 0.0406], ["P", 0.368, 0.1247, 0.0395], ["P", 0.1227, 0.8741, 0.0371], ["P", 0.3916, 0.624, 0.0418], ["P", 0.6307, 0.3746, 0.042], ["P", 0.8752, 0.1358, 0.0416], ["P", 0.63, 0.8719, 0.0427], ["P", 0.8903, 0.6218, 0.0419], ["Ga", 0.994, 0.2677, 0.9946], ["Ga", 0.1959, 0.0478, 0.9965], ["Ga", 0.0428, 0.6998, 0.9942], ["Ga", 0.2711, 0.4965, 0.9976], ["Ga", 0.493, 0.2612, 0.0004], ["Ga", 0.736, 0.0178, 0.0031], ["Ga", 0.5429, 0.7221, 0.9964], ["Ga", 0.7676, 0.4949, 0.9998], ["Sc", 0.5196, 0.2366, 0.4973], ["O", 0.0819, 0.7397, 0.6386], ["O", 0.7351, 0.4978, 0.8806], ["O", 0.8103, 0.2778, 0.6246], ["O", 0.0537, 0.2193, 0.6345], ["O", 0.3515, 0.3033, 0.7133], ["Sc", 0.9447, 0.8852, 0.522], ["Sc", 0.3764, 0.6502, 0.8484], ["O", 0.7952, 0.9938, 0.8675], ["Sc", 0.5183, 0.4641, 0.5561], ["O", 0.5117, 0.5371, 0.6241], ["O", 0.3941, 0.3795, 0.9687], ["O", 0.062, 0.7598, 0.5536], ["O", 0.3366, 0.2251, 0.4836], ["Sc", 0.422, 0.1298, 0.8473], ["Sc", 0.9216, 0.2206, 0.7466], ["O", 0.2814, 0.9848, 0.8301], ["O", 0.5091, 0.4249, 0.4911], ["O", 0.8126, 0.721, 0.5867], ["O", 0.7441, 0.7522, 0.8799], ["Sc", 0.2679, 0.5946, 0.7592], ["O", 0.8313, 0.194, 0.8004], ["Sc", 0.3916, 0.377, 0.9021], ["Mg", 0.6559, 0.1656, 0.7868], ["Sc", 0.4783, 0.17, 0.6053], ["O", 0.0809, 0.0115, 0.5558], ["Sc", 0.7125, 0.4497, 0.7426], ["O", 0.0972, 0.1712, 0.7252], ["O", 0.2862, 0.9592, 0.7421], ["O", 0.191, 0.6627, 0.4776], ["O", 0.6947, 0.5175, 0.5641], ["N", 0.5822, 0.8116, 0.5563], ["O", 0.4259, 0.5258, 0.7993], ["O", 0.5028, 0.7742, 0.7419], ["O", 0.1731, 0.9846, 0.6494], ["O", 0.3398, 0.7529, 0.6541], ["Sc", 0.4475, 0.9234, 0.5285], ["O", 0.8725, 0.0207, 0.6322], ["N", 0.4735, 0.8045, 0.9495], ["Sc", 0.2137, 0.8635, 0.6947], ["Mg", 0.8632, 0.3889, 0.905], ["N", 0.9083, 0.373, 0.4612], ["Sc", 0.1336, 0.8606, 0.841], ["O", 0.246, 0.4773, 0.8789], ["O", 0.8583, 0.2157, 0.5395], ["O", 0.1966, 0.4428, 0.7828], ["Sc", 0.9435, 0.1225, 0.5856], ["O", 0.6403, 0.6351, 0.4674], ["Sc", 0.22, 0.6004, 0.6571], ["O", 0.0885, 0.2158, 0.8552], ["O", 0.8789, 0.3887, 0.9689], ["Sc", 0.7029, 0.6044, 0.6314], ["O", 0.8625, 0.3688, 0.7154], ["Sc", 0.7265, 0.1454, 0.6578], ["N", 0.3636, 0.8878, 0.4709], ["Sc", 0.9832, 0.6347, 0.5954], ["O", 0.1236, 0.4311, 0.6639], ["Sc", 0.7026, 0.6895, 0.5297], ["O", 0.6592, 0.6072, 0.9727], ["Sc", 0.2338, 0.6647, 0.5365], ["O", 0.0284, 0.9928, 0.7967], ["Sc", 0.4909, 0.682, 0.6885], ["O", 0.5384, 0.0346, 0.8045], ["Sc", 0.1651, 0.1123, 0.9073], ["O", 0.688, 0.2213, 0.4739], ["O", 0.8164, 0.9733, 0.5532], ["O", 0.3618, 0.5466, 0.7009], ["O", 0.1241, 0.1381, 0.4595], ["O", 0.0288, 0.893, 0.71], ["Mg", 0.6336, 0.6334, 0.9116], ["O", 0.4067, 0.6035, 0.5486], ["Sc", 0.4515, 0.3922, 0.6664], ["Sc", 0.4556, 0.7228, 0.5956], ["O", 0.0459, 0.9734, 0.8851], ["O", 0.7961, 0.9701, 0.951], ["O", 0.5601, 0.037, 0.4925], ["Sc", 0.6436, 0.8986, 0.8457], ["Sc", 0.0051, 0.0505, 0.6758], ["O", 0.4929, 0.5439, 0.8841], ["Sc", 0.095, 0.6211, 0.9018], ["O", 0.311, 0.8203, 0.5666], ["O", 0.5514, 0.0278, 0.8902], ["Sc", 0.9302, 0.1135, 0.8481], ["O", 0.3332, 0.1931, 0.9005], ["Sc", 0.2011, 0.2672, 0.6799], ["O", 0.1502, 0.6727, 0.7145], ["Sc", 0.1587, 0.8819, 0.5954], ["Sc", 0.7079, 0.8921, 0.5992], ["Sc", 0.1954, 0.0801, 0.7789], ["O", 0.9947, 0.7372, 0.8556], ["O", 0.9208, 0.0307, 0.4796], ["O", 0.8855, 0.5792, 0.6544], ["Sc", 0.2897, 0.7809, 0.9463], ["O", 0.9895, 0.487, 0.8695], ["Sc", 0.985, 0.2357, 0.4948], ["Sc", 0.8402, 0.6152, 0.8463], ["N", 0.8377, 0.0857, 0.7151], ["Mg", 0.8037, 0.3666, 0.5678], ["O", 0.9775, 0.7305, 0.9405], ["O", 0.3133, 0.2118, 0.8011], ["O", 0.5673, 0.2564, 0.6577], ["Mg", 0.7494, 0.0775, 0.5052], ["N", 0.1823, 0.6194, 0.9662], ["O", 0.1208, 0.2638, 0.5411], ["O", 0.6087, 0.7579, 0.6415], ["Sc", 0.6817, 0.7245, 0.7601], ["O", 0.6136, 0.0457, 0.6181], ["N", 0.73, 0.5657, 0.7936], ["Sc", 0.9745, 0.7133, 0.6932], ["O", 0.5084, 0.3036, 0.8551], ["O", 0.3234, 0.3048, 0.6263], ["O", 0.183, 0.5549, 0.5904], ["Sc", 0.4072, 0.8815, 0.7875], ["Sc", 0.228, 0.1228, 0.523], ["O", 0.9648, 0.4437, 0.5886], ["O", 0.5432, 0.2778, 0.5599], ["O", 0.498, 0.7846, 0.8344], ["Sc", 0.4662, 0.9932, 0.9445], ["Sc", 0.8833, 0.9306, 0.7541], ["O", 0.8275, 0.7737, 0.4892], ["Sc", 0.9334, 0.3901, 0.6542], ["O", 0.3693, 0.0764, 0.5601], ["N", 0.0998, 0.1596, 0.9654], ["O", 0.7414, 0.871, 0.7919], ["Sc", 0.594, 0.4609, 0.8343], ["O", 0.6401, 0.5662, 0.7007], ["O", 0.8302, 0.7651, 0.7254], ["O", 0.2366, 0.7437, 0.8863], ["O", 0.5907, 0.3332, 0.7712], ["Sc", 0.8933, 0.859, 0.9037], ["Sc", 0.7192, 0.1007, 0.914], ["O", 0.2757, 0.9722, 0.9467], ["O", 0.2664, 0.7383, 0.7998], ["Sc", 0.1432, 0.3721, 0.5937], ["Sc", 0.1319, 0.3893, 0.84], ["O", 0.5966, 0.1242, 0.9722], ["Sc", 0.3892, 0.3507, 0.7731], ["O", 0.8387, 0.2182, 0.8936]]}, "structure_after_r2scan": {"lattice_angstrom": [[10.9, 0.0, 0.0], [0.0, 10.9, 0.0], [0.0, 0.0, 31.456]], "sites_fractional": [["Ga", 0.9998, 0.0245, 0.4296], ["Ga", 0.2404, 0.2198, 0.4335], ["Ga", 0.9819, 0.4725, 0.427], ["Ga", 0.2577, 0.7617, 0.4412], ["Ga", 0.4728, 0.9687, 0.4408], ["Ga", 0.7651, 0.2896, 0.4316], ["Ga", 0.5199, 0.5145, 0.4422], ["Ga", 0.7387, 0.7284, 0.4377], ["P", 0.1393, 0.3734, 0.3915], ["P", 0.3819, 0.1158, 0.3912], ["P", 0.1209, 0.8759, 0.394], ["P", 0.3782, 0.6275, 0.3965], ["P", 0.622, 0.3893, 0.3899], ["P", 0.8693, 0.1386, 0.3872], ["P", 0.6273, 0.8743, 0.396], ["P", 0.8767, 0.6262, 0.3911], ["Ga", 0.0047, 0.2534, 0.346], ["Ga", 0.2482, 0.9972, 0.3478], ["Ga", 0.0019, 0.7536, 0.3476], ["Ga", 0.2593, 0.5062, 0.3486], ["Ga", 0.5014, 0.2514, 0.3479], ["Ga", 0.7483, 0.9996, 0.3481], ["Ga", 0.5015, 0.7489, 0.3499], ["Ga", 0.7505, 0.5035, 0.3459], ["P", 0.125, 0.125, 0.3032], ["P", 0.375, 0.375, 0.3032], ["P", 0.125, 0.625, 0.3032], ["P", 0.375, 0.875, 0.3032], ["P", 0.625, 0.125, 0.3032], ["P", 0.875, 0.375, 0.3032], ["P", 0.625, 0.625, 0.3032], ["P", 0.875, 0.875, 0.3032], ["Ga", 0.0, 0.0, 0.2599], ["Ga", 0.25, 0.25, 0.2599], ["Ga", 0.0, 0.5, 0.2599], ["Ga", 0.25, 0.75, 0.2599], ["Ga", 0.5, 0.0, 0.2599], ["Ga", 0.75, 0.25, 0.2599], ["Ga", 0.5, 0.5, 0.2599], ["Ga", 0.75, 0.75, 0.2599], ["P", 0.125, 0.375, 0.2166], ["P", 0.375, 0.125, 0.2166], ["P", 0.125, 0.875, 0.2166], ["P", 0.375, 0.625, 0.2166], ["P", 0.625, 0.375, 0.2166], ["P", 0.875, 0.125, 0.2166], ["P", 0.625, 0.875, 0.2166], ["P", 0.875, 0.625, 0.2166], ["Ga", 0.0, 0.25, 0.1733], ["Ga", 0.25, 0.0, 0.1733], ["Ga", 0.0, 0.75, 0.1733], ["Ga", 0.25, 0.5, 0.1733], ["Ga", 0.5, 0.25, 0.1733], ["Ga", 0.75, 0.0, 0.1733], ["Ga", 0.5, 0.75, 0.1733], ["Ga", 0.75, 0.5, 0.1733], ["P", 0.125, 0.125, 0.1299], ["P", 0.375, 0.375, 0.1299], ["P", 0.125, 0.625, 0.1299], ["P", 0.375, 0.875, 0.1299], ["P", 0.625, 0.125, 0.1299], ["P", 0.875, 0.375, 0.1299], ["P", 0.625, 0.625, 0.1299], ["P", 0.875, 0.875, 0.1299], ["Ga", 0.9957, 0.9989, 0.084], ["Ga", 0.2454, 0.252, 0.0854], ["Ga", 0.0036, 0.4976, 0.0865], ["Ga", 0.2518, 0.7518, 0.0835], ["Ga", 0.4948, 0.9994, 0.085], ["Ga", 0.7474, 0.2504, 0.0869], ["Ga", 0.502, 0.4979, 0.0867], ["Ga", 0.7549, 0.7492, 0.0859], ["P", 0.1227, 0.3756, 0.0406], ["P", 0.3595, 0.1209, 0.039], ["P", 0.117, 0.8707, 0.0366], ["P", 0.3839, 0.6198, 0.0421], ["P", 0.6232, 0.3713, 0.0419], ["P", 0.8674, 0.1324, 0.0413], ["P", 0.6219, 0.8683, 0.0427], ["P", 0.8811, 0.6199, 0.0422], ["Ga", 0.9818, 0.266, 0.9948], ["Ga", 0.1844, 0.0462, 0.9959], ["Ga", 0.0306, 0.6967, 0.9944], ["Ga", 0.2609, 0.4932, 0.9978], ["Ga", 0.4826, 0.2584, 0.0002], ["Ga", 0.7254, 0.0148, 0.0029], ["Ga", 0.5303, 0.718, 0.9965], ["Ga", 0.757, 0.4928, 0.9999], ["Sc", 0.5041, 0.2298, 0.4958], ["O", 0.0498, 0.7289, 0.6393], ["O", 0.7096, 0.4841, 0.8803], ["O", 0.7808, 0.2635, 0.6244], ["O", 0.0211, 0.206, 0.6354], ["O", 0.3204, 0.2936, 0.713], ["Sc", 0.9232, 0.8788, 0.5226], ["Sc", 0.3478, 0.6384, 0.848], ["O", 0.7679, 0.9818, 0.8677], ["Sc", 0.4918, 0.4537, 0.5556], ["O", 0.4814, 0.5247, 0.6229], ["O", 0.3817, 0.3739, 0.9681], ["O", 0.0355, 0.7496, 0.5542], ["O", 0.3197, 0.2157, 0.4856], ["Sc", 0.3937, 0.119, 0.8475], ["Sc", 0.8903, 0.2088, 0.7472], ["O", 0.2526, 0.9744, 0.8306], ["O", 0.4932, 0.4177, 0.4897], ["O", 0.7845, 0.7109, 0.5875], ["O", 0.7178, 0.7395, 0.8804], ["Sc", 0.238, 0.5821, 0.7593], ["O", 0.8011, 0.1791, 0.8008], ["Sc", 0.3662, 0.3687, 0.9018], ["Mg", 0.6265, 0.1519, 0.7861], ["Sc", 0.45, 0.1594, 0.6044], ["O", 0.0544, 0.0028, 0.5573], ["Sc", 0.681, 0.438, 0.7418], ["O", 0.0653, 0.1587, 0.7255], ["O", 0.2542, 0.9471, 0.7429], ["O", 0.1702, 0.658, 0.4759], ["O", 0.668, 0.5075, 0.5646], ["N", 0.5564, 0.7977, 0.5558], ["O", 0.3968, 0.5141, 0.7989], ["O", 0.4727, 0.7648, 0.7415], ["O", 0.1411, 0.9723, 0.6503], ["O", 0.3075, 0.7418, 0.6537], ["Sc", 0.4261, 0.9149, 0.5285], ["O", 0.8389, 0.0076, 0.6332], ["N", 0.4517, 0.7985, 0.9509], ["Sc", 0.1811, 0.8512, 0.6955], ["Mg", 0.8402, 0.3786, 0.9053], ["N", 0.8971, 0.3684, 0.4614], ["Sc", 0.1062, 0.8487, 0.8413], ["O", 0.2199, 0.4695, 0.8786], ["O", 0.8345, 0.2066, 0.5391], ["O", 0.1661, 0.4314, 0.7834], ["Sc", 0.9104, 0.1094, 0.5863], ["O", 0.6271, 0.6273, 0.4664], ["Sc", 0.1879, 0.5896, 0.6575], ["O", 0.0616, 0.2037, 0.8539], ["O", 0.8669, 0.3863, 0.9688], ["Sc", 0.6723, 0.5928, 0.6313], ["O", 0.8306, 0.3555, 0.7154], ["Sc", 0.6944, 0.1331, 0.6582], ["N", 0.3499, 0.8811, 0.47], ["Sc", 0.9538, 0.6236, 0.5958], ["O", 0.0935, 0.4181, 0.6637], ["Sc", 0.681, 0.6786, 0.5295], ["O", 0.6452, 0.6024, 0.9729], ["Sc", 0.2052, 0.6543, 0.5359], ["O", 0.9984, 0.9795, 0.7972], ["Sc", 0.4601, 0.672, 0.6882], ["O", 0.5094, 0.0212, 0.8047], ["Sc", 0.14, 0.1024, 0.9065], ["O", 0.6728, 0.212, 0.4713], ["O", 0.7914, 0.9651, 0.5533], ["O", 0.3305, 0.5365, 0.7003], ["O", 0.109, 0.1322, 0.4603], ["O", 0.9961, 0.8802, 0.7106], ["Mg", 0.6107, 0.6177, 0.9117], ["O", 0.3764, 0.5908, 0.548], ["Sc", 0.4198, 0.3805, 0.6657], ["Sc", 0.4255, 0.7103, 0.5948], ["O", 0.0193, 0.9623, 0.8854], ["O", 0.7769, 0.9616, 0.9506], ["O", 0.5424, 0.031, 0.494], ["Sc", 0.6143, 0.8864, 0.8471], ["Sc", 0.9732, 0.0385, 0.6763], ["O", 0.4675, 0.5338, 0.8836], ["Sc", 0.0722, 0.6114, 0.9024], ["O", 0.2838, 0.8091, 0.5653], ["O", 0.5248, 0.0184, 0.8911], ["Sc", 0.9035, 0.1004, 0.8483], ["O", 0.3028, 0.1903, 0.8986], ["Sc", 0.1703, 0.2537, 0.68], ["O", 0.1179, 0.6605, 0.7149], ["Sc", 0.1328, 0.8706, 0.5957], ["Sc", 0.6805, 0.881, 0.5993], ["Sc", 0.1646, 0.069, 0.7795], ["O", 0.9679, 0.7254, 0.8561], ["O", 0.9046, 0.0221, 0.4795], ["O", 0.8548, 0.5668, 0.6547], ["Sc", 0.2675, 0.7756, 0.946], ["O", 0.9644, 0.4768, 0.87], ["Sc", 0.9651, 0.2277, 0.4952], ["Sc", 0.8138, 0.6035, 0.8464], ["N", 0.8051, 0.074, 0.7158], ["Mg", 0.7756, 0.355, 0.5682], ["O", 0.9612, 0.7249, 0.9411], ["O", 0.2868, 0.1984, 0.8003], ["O", 0.5362, 0.2449, 0.6574], ["Mg", 0.7298, 0.0688, 0.5042], ["N", 0.1679, 0.613, 0.9662], ["O", 0.0995, 0.2576, 0.5413], ["O", 0.5776, 0.7465, 0.641], ["Sc", 0.6497, 0.7142, 0.7613], ["O", 0.5838, 0.0342, 0.6175], ["N", 0.7011, 0.5533, 0.7935], ["Sc", 0.9427, 0.7014, 0.6938], ["O", 0.4813, 0.2922, 0.8543], ["O", 0.2923, 0.2922, 0.6261], ["O", 0.1534, 0.5453, 0.5911], ["Sc", 0.3782, 0.8714, 0.7875], ["Sc", 0.2057, 0.1156, 0.5241], ["O", 0.9356, 0.4321, 0.5892], ["O", 0.5178, 0.2681, 0.5591], ["O", 0.4698, 0.7725, 0.834], ["Sc", 0.4478, 0.986, 0.947], ["Sc", 0.8523, 0.9181, 0.7549], ["O", 0.8082, 0.7666, 0.4906], ["Sc", 0.903, 0.3765, 0.6544], ["O", 0.3423, 0.0628, 0.5613], ["N", 0.084, 0.1556, 0.9652], ["O", 0.712, 0.8579, 0.7932], ["Sc", 0.5666, 0.449, 0.8341], ["O", 0.607, 0.5525, 0.6994], ["O", 0.7976, 0.7532, 0.726], ["O", 0.2117, 0.7349, 0.8862], ["O", 0.5613, 0.3202, 0.7705], ["Sc", 0.8678, 0.8478, 0.904], ["Sc", 0.6952, 0.0909, 0.9138], ["O", 0.2582, 0.9682, 0.9457], ["O", 0.2378, 0.7265, 0.7998], ["Sc", 0.1147, 0.3626, 0.5944], ["Sc", 0.1045, 0.3788, 0.8408], ["O", 0.5823, 0.1196, 0.9718], ["Sc", 0.3618, 0.3385, 0.7729], ["O", 0.8164, 0.2074, 0.8942]]}, "definitions": "The barrier for holes is the channel's valence edge less the insulator's, and that for electrons is the insulator's conduction edge less the channel's. By our own rule, the glass's valence edge passes over one filled level for every 20 anions, which in oxides usually puts it 0.2 to 0.7 eV under the highest, and with nitrogen can put it further. Its conduction edge passes over up to as many empty levels that are spread over fewer than ten atoms.", "run_times": ["r²SCAN and HSE06 on the channel's crystal in our DFT code (8 atoms): 15 s on 16 vCPUs (AMD EPYC).", "melt, quench and vibrations of the glass with PET-MAD, 6 runs (114 atoms): 1,962 to 2,820 s each on 4 vCPUs (AMD EPYC).", "r²SCAN relaxation of the glass in our DFT code, 6 runs (114 atoms): 216 to 716 s each on 16 vCPUs (Intel Xeon).", "levels of the glass in our DFT code, once with HSE06 and twice with dielectric-dependent PBE0, 6 runs (114 atoms): 264 to 464 s each on 16 vCPUs (AMD EPYC).", "melt and quench of the insulator on the channel with PET-MAD, 10 runs (226 atoms): 591 to 1,302 s each on 16 vCPUs (AMD EPYC, Intel Xeon).", "r²SCAN relaxation of the stack in our DFT code, 10 runs (226 atoms): 147 to 537 s each on 16 vCPUs (Intel Xeon)."]}